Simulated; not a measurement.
{"formula": "Sr4AgIn", "space_group": "C2/c", "property": "Bader charges", "method": {"name": "r²SCAN, with Bader's analysis of the density", "program": "our DFT code", "known_error": "In our tests on over 100 crystals, our DFT code's and VASP's mean charges of an element differed by 0.01 e in the median, and by about 0.3 e at most, in perchlorates, where our DFT code's match a calculation with all the electrons."}, "notes": ["Sites are numbered by element in the order of the structure's list, and are given only where an element's atoms differ by 0.05 e or more.", "A Bader charge is not an oxidation state: in a salt it's usually smaller, and in an alloy it also counts how the atoms share the space.", "Our own script averages the atoms' charges, and gives any maximum of the density on a bond between two like atoms of a non-metal or metalloid to those atoms.", "Electrons between the atoms, as in an electride, count as an atom's unless the density has a maximum there."], "values": {"mean_charges_e": {"Sr": 1.13, "Ag": -1.85, "In": -2.67}, "charges_of_unlike_sites_e": {"Sr1": 1.16, "Sr2": 1.1}, "mean_basin_volumes_Å3": {"Sr": 29.7, "Ag": 53.2, "In": 74.9}}, "structure": {"cell": {"a": 10.375, "b": 15.402, "c": 7.405, "beta": 123.4}, "sites": [["Sr", "8f", 0.1251, 0.1822, 0.0926], ["Sr", "8f", 0.2003, 0.4424, 0.2705], ["Ag", "4e", 0, 0.0034, 0.25], ["In", "4e", 0, 0.6344, 0.25]], "relaxed_in": "r²SCAN", "starting_structure": "a calculated one from the Alexandria database"}, "ground_state": {"method": "r²SCAN", "program": "our DFT code", "energy_above_hull_meV_per_atom": 62, "magnetic_order": "none"}, "run_times": {"this_property": ["Our DFT code, r²SCAN single point with Bader charges (12 atoms, 192 k-points): 21 s on 16 vCPUs (AMD EPYC)."]}}